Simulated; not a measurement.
{"title": "H* + H* → H₂(g), at two neighbouring top atoms (Ga–H and Ga–H) on H-covered Al₀.₅Ga₀.₅N(0001)", "sort": "recombinative desorption", "process": "epitaxy on Al₀.₅Ga₀.₅N from the vapour, or its doping, pretreatment or contamination", "equation": "H* + H* → H₂(g)", "surface": "H-covered Al₀.₅Ga₀.₅N(0001): the face that ends in Ga. Three top atoms in four bear H. The site is two neighbouring top atoms (Ga and Ga), which each bear H. In the equation, * marks a group on the surface.", "series": [{"series": "recombinative desorption, as the crystal changes (reaction: H* + H* → H₂(g); face: (0001); cover of the other sites: H; site: two neighbouring top atoms)", "what_changes": "the crystal", "here": "Al₀.₅Ga₀.₅N, at two neighbouring top atoms (Ga–H and Ga–H), with one top atom in four uncovered"}, {"series": "recombinative desorption, as the reaction changes (crystal: Al₀.₅Ga₀.₅N; face: (0001); cover of the other sites: H; site: two neighbouring top atoms)", "what_changes": "the reaction", "here": "H* + H* → H₂(g), at two neighbouring top atoms (Ga–H and Ga–H), with one top atom in four uncovered"}], "method": {"slab": "The slab has 8 atomic layers, and was built at the weighted mean of the r²SCAN+rVV10 lattice constants of GaN and AlN. Its atoms are in one fixed random arrangement, apart from the site's, and other arrangements would give other values. Its lowest two layers are held, as is the underside's ending of H on three dangling bonds in four and BF₃ on the fourth. The top's reconstruction and cover were chosen, and weren't tested against others. For this record DFT relaxed all but the 45 held atoms of the slab's 126 (Al₂₃Ga₂₅B₃N₄₈H₁₈F₉), in a periodic cell of 10.88 by 10.88 Å at 120° (1.02 nm²) that is 25 Å high. Any DFT that went into making the slab beforehand, as for its lattice constants, was done in our DFT code, another plane-wave PAW code.", "dft": "Plane-wave PAW DFT in VASP 6.6.1, with a cutoff of 500 eV, a 2×2 mesh of k-points shifted from Γ by 0.5 and 0.5 of a step, Gaussian smearing of 0.02 eV and a dipole correction. Each gas is one molecule in a box, at the same cutoff. The PAW datasets are VASP's Al, B_GW, F_GW_new, Ga_d, H_GW and N_GW_new, whose projectors are applied in real space on slabs. Structures were converged on r²SCAN+rVV10's own forces, to 0.03 eV/Å unless a doubt says otherwise, by our optimiser, in which a learned potential only chooses the next point. Each energy is then a single point from a fresh start, with its total moment held at a whole number. Where a closed shell on a slab had orbitals that polarise easily, or a narrow gap, a start with opposed moments was tried too, and a triplet if that won, if the gap was narrow or, in r²SCAN+rVV10, if one atom had filled and empty levels close together. A molecule with a small gap was tried at other total moments. Other methods began from r²SCAN+rVV10's moments, and on a slab kept an open shell's total. The lowest state is given, and that search can miss a lower one. The values in HSE06-D3(BJ), rev-vdW-DF2 and RPBE are such single points on r²SCAN+rVV10's structures, and not those methods' own minima or saddles. RPBE has no dispersion term, so can put a state that dispersion binds, as it does a large adsorbed molecule, far too high. Short launches in RPBE start each run, seed its spins, and print the charges of r²SCAN+rVV10's orbitals, which they then hold still. Their energies and forces, of which VASP can warn, aren't used.", "search": "Paths were searched with the potential PET-MAD (PET-MAD-S 1.6, learned from r²SCAN without spin), with D3(BJ) added. From 1 choice of reacting atoms it relaxed 95 poses with the bonds half made, tried to climb from 1 of them to saddles, and drove the bonds from 10 other starts, and found 11 paths, repeats included. One of the lowest paths was then tried in DFT. Each saddle has a negative curvature in DFT, and was followed down on both sides. A lower path, or another reaction altogether, may exist.", "zero_point_terms": "They are harmonic, from the vibrations of 9 atoms at and around the reacting bonds, with all the others held. Each is for r²SCAN+rVV10's own states, and needn't suit a method whose value is between others. DFT's are from central differences of 0.03 Å, which soften the turning of an X–H, so that a free H₂'s or HF's reads up to about 200i cm⁻¹. "}, "known_errors": ["This sort of step missed our check against measurements. Against 6 measured barriers to the desorption of H₂ from Si, Ge and diamond, and of HCl and HBr from Ge, with zero-point terms added and the lowest of our mechanisms for each, r²SCAN+rVV10 was off by 0.33 eV on average (15% of their mean size), and too high in 4. On the same structures the error was 0.34 eV (15%) in HSE06-D3(BJ), 0.43 eV (19%) in rev-vdW-DF2, 0.49 eV (21%) in RPBE. Of 8 differences over 0.3 eV between those cases, r²SCAN+rVV10 had the right sign in 8, and was off by 0.63 eV (39%) on average. Most of the references rest on desorption peaks with an assumed prefactor, and are uncertain by about 15%. The largest misses, on diamond, are each for one mechanism. These checks, and any counts of repeated searches, are from calculations in our DFT code, another code. On our DFT code's structures for 81 cases, VASP's barriers and energies differed from that code's by a mean 0.016 eV in r²SCAN+rVV10 (1.4% of their mean size), by 0.009 eV or less in HSE06-D3(BJ) and RPBE (under 1%), and by 0.031 eV in rev-vdW-DF2 (3%). In the 38 quickest of 64 cases that were repeated whole, r²SCAN+rVV10's values differed by a median 0.013 eV (1%). But three of those searches ended with another path or site, and had values up to fourfold, or 1.5 eV, apart.", "In 94 random steps of this kind, a second search with two to four times the tries found a path more than 0.1 eV lower, or one with no barrier, in 6, where barriers averaged 1.0 eV. Six slower ones hadn't ended, and neither search can find a mechanism that wasn't among its routes.", "In our DFT code, a finer k-mesh moved barriers and reaction energies by under 0.01 eV on average (under 1%), and by 0.17 eV at most.", "Energies are electronic ones, extrapolated to no smearing, with no zero-point, thermal or entropy terms and no spin–orbit coupling. They hold for this slab and coverage, and the slab's size wasn't varied for this case."], "reacting_bonds": {"site_and_mechanism": "the two groups join and leave", "bonds_to_form": ["H125–H126"], "bonds_to_break": ["Ga6–H125", "Ga3–H126"]}, "outcome": "One saddle was found on the path.", "values": [{"quantity": "barrier", "definition": "The energy of the saddle less that of the surface before the step.", "eV": {"r²SCAN+rVV10": 2.53, "HSE06-D3(BJ)": 2.67, "rev-vdW-DF2": 2.42, "RPBE": 2.31}, "agreement": "The slab's 3 methods with dispersion span 0.25 eV, or 10% of r²SCAN+rVV10's value.", "zero_point_term_to_add_eV": {"r²SCAN+rVV10": -0.09}}, {"quantity": "reverse barrier", "definition": "The energy of the saddle less that of the path's end.", "eV": {"r²SCAN+rVV10": 0.52, "HSE06-D3(BJ)": 0.51, "rev-vdW-DF2": 0.47, "RPBE": 0.44}, "agreement": "The slab's 3 methods with dispersion span 0.05 eV, or 10% of r²SCAN+rVV10's value.", "zero_point_term_to_add_eV": {"r²SCAN+rVV10": -0.05}}, {"quantity": "reaction energy", "definition": "The energy of the products apart less that of the surface before the step. It's negative where the step releases energy. The surface after is the lowest of 2 relaxed forms.", "eV": {"r²SCAN+rVV10": 2.37, "HSE06-D3(BJ)": 2.55, "rev-vdW-DF2": 2.23, "RPBE": 1.94}, "agreement": "The slab's 3 methods with dispersion agree on the sign, and span 0.32 eV, or 14% of r²SCAN+rVV10's value. RPBE, without dispersion, has the same sign as r²SCAN+rVV10.", "zero_point_term_to_add_eV": {"r²SCAN+rVV10": -0.15}}, {"quantity": "reaction energy before anything leaves", "definition": "The energy of the path's end less that of the surface before the step.", "eV": {"r²SCAN+rVV10": 2.01, "HSE06-D3(BJ)": 2.16, "rev-vdW-DF2": 1.95, "RPBE": 1.87}, "agreement": "The slab's 3 methods with dispersion agree on the sign, and span 0.21 eV, or 10% of r²SCAN+rVV10's value. RPBE, without dispersion, has the same sign as r²SCAN+rVV10.", "zero_point_term_to_add_eV": {"r²SCAN+rVV10": -0.04}}, {"quantity": "desorption energy of what leaves", "definition": "The energy of the products apart less that of the path's end. It includes the surface's relaxation afterwards, and no barrier to it was searched for.", "eV": {"r²SCAN+rVV10": 0.37, "HSE06-D3(BJ)": 0.39, "rev-vdW-DF2": 0.28, "RPBE": 0.07}, "agreement": "The slab's 3 methods with dispersion agree on the sign, and span 0.11 eV, or 30% of r²SCAN+rVV10's value. RPBE, without dispersion, has the same sign as r²SCAN+rVV10.", "zero_point_term_to_add_eV": {"r²SCAN+rVV10": -0.11}}], "rate_constants": {"about": "log₁₀ of rates in s⁻¹ over one saddle at one site, by harmonic transition-state theory. Each takes its method's energies, and r²SCAN+rVV10's quantum vibrations of the atoms that the zero-point terms cover, with those under 50 cm⁻¹ raised to that. The spread is that of the methods with dispersion. It isn't the whole error, since tunnelling, other paths, anharmonic motion and the other atoms' entropy are left out. None is given where a barrier is too low for the theory, or from a molecule that the method binds by under 3kT. They haven't been checked against measurements, and aren't rates of growth or etching.", "tables": [{"of": "From the surface before the step over the saddle.", "rates": [{"celsius": 700, "log10_per_second": {"r²SCAN+rVV10": 1.7, "HSE06-D3(BJ)": 0.9, "rev-vdW-DF2": 2.2, "RPBE": 2.8}, "spread_in_decades": 1.3}, {"celsius": 900, "log10_per_second": {"r²SCAN+rVV10": 3.9, "HSE06-D3(BJ)": 3.3, "rev-vdW-DF2": 4.4, "RPBE": 4.9}, "spread_in_decades": 1.1}, {"celsius": 1100, "log10_per_second": {"r²SCAN+rVV10": 5.5, "HSE06-D3(BJ)": 5.0, "rev-vdW-DF2": 5.9, "RPBE": 6.3}, "spread_in_decades": 0.9}]}, {"of": "Backwards from the path's end over the saddle. The molecule can desorb instead, so this doesn't rank gases by how readily they react.", "rates": [{"celsius": 700, "log10_per_second": {"r²SCAN+rVV10": 10.5, "HSE06-D3(BJ)": 10.6, "rev-vdW-DF2": null, "RPBE": null}}]}]}, "notes": ["HSE06-D3(BJ)'s exact exchange is on VASP's coarser grid (PRECFOCK = Fast). "], "states": {"about": "All of these are r²SCAN+rVV10's, unless a key names another method. An atom's number is its place in the cell, and a bonded neighbour is any atom within about 1.3 times the sum of the covalent radii, which at a saddle can be a mere contact. Energies count from the surface before the step, with any arriving gas far away. An imaginary wavenumber is from DFT's curvature along a direction that the optimiser's model gave, so its size is roughly a lower limit. Stiff vibrations are the harmonic ones above 1300 cm⁻¹, of the atoms around the reacting bonds alone. An atom's moment is that within its Voronoi cell. A slab's gap and edges are those of the whole thin slab at its k-points, surface states and underside included, so they aren't the material's own. Those points omit Γ, so they can overstate even the slab's gap, and serve only to compare states. Where a molecule has no bound empty level, its LUMO is a state of its box. The dipole is the whole cell's, and is positive where its positive end is on top. Bader's charges are from VASP's smooth valence density, in basins that critic2 found, and in tests lay up to 0.23 e from those of our DFT code (about 6% of Si's, and 10% of H's). ", "in_order": [{"state": "the surface before the step", "is": "a minimum", "energy_eV": 0.0, "lengths_Å": {"H125–H126": 3.08, "Ga6–H125": 1.54, "Ga3–H126": 1.54}, "stiff_vibrations_per_cm": [2013, 2021], "bonded_neighbours_Å": {"Ga3": "H126 1.54, N17 1.97, N15 1.99, N13 1.99", "Ga6": "H125 1.54, N17 1.97, N20 1.99, N16 2.00", "H125": "Ga6 1.54", "H126": "Ga3 1.54"}, "bader_charges_e": {"Ga3": 1.42, "Ga6": 1.42, "H125": -0.33, "H126": -0.33}, "gap_eV": {"r²SCAN+rVV10": 3.6, "HSE06-D3(BJ)": 4.51}, "band_edges_from_the_vacuum_eV": {"r²SCAN+rVV10": {"highest_filled": -7.69, "lowest_empty": -4.09}, "HSE06-D3(BJ)": {"highest_filled": -8.21, "lowest_empty": -3.7}}, "dipole_e_Å": 0.2}, {"state": "the path's start", "is": "a minimum", "energy_eV": 0.0, "lengths_Å": {"H125–H126": 3.09, "Ga6–H125": 1.54, "Ga3–H126": 1.54}}, {"state": "the saddle", "is": "a saddle", "energy_eV": 2.53, "lengths_Å": {"H125–H126": 0.78, "Ga6–H125": 2.47, "Ga3–H126": 2.41}, "angles_deg": {"Ga6–H125–H126": 117, "Ga3–H126–H125": 122}, "imaginary_wavenumber_per_cm": 405, "stiff_vibrations_per_cm": [3692], "bonded_neighbours_Å": {"Ga3": "N17 1.99, N15 1.99, N13 2.01", "Ga6": "N17 1.99, N20 2.00, N16 2.02", "H125": "H126 0.78", "H126": "H125 0.78"}, "bader_charges_e": {"Ga3": 1.12, "Ga6": 1.11, "H125": -0.03, "H126": -0.03}, "moments_muB": {"cell": 0.0, "Ga6": -0.49, "Ga3": 0.48}, "gap_eV": {"r²SCAN+rVV10": 1.36, "HSE06-D3(BJ)": 1.88}, "dipole_e_Å": 0.29}, {"state": "the path's end", "is": "a minimum", "energy_eV": 2.01, "lengths_Å": {"H125–H126": 0.77, "Ga6–H125": 3.84, "Ga3–H126": 3.33}, "stiff_vibrations_per_cm": [4022], "bonded_neighbours_Å": {"Ga3": "N17 1.98, N13 2.00, N15 2.02", "Ga6": "N17 1.98, N16 2.01, N20 2.02", "H125": "H126 0.77", "H126": "H125 0.77"}, "bader_charges_e": {"Ga3": 1.09, "Ga6": 1.08, "H125": 0.02, "H126": -0.04}, "moments_muB": {"cell": 0.0, "Ga3": 0.54, "Ga6": -0.54}, "gap_eV": {"r²SCAN+rVV10": 1.55, "HSE06-D3(BJ)": 2.02}, "dipole_e_Å": 0.4}, {"state": "the surface after the step", "is": "a minimum", "bonded_neighbours_Å": {"Ga3": "N17 1.98, N13 2.00, N15 2.02", "Ga6": "N17 1.98, N16 2.01, N20 2.02"}, "bader_charges_e": {"Ga3": 1.1, "Ga6": 1.09}, "moments_muB": {"cell": 0.0, "Ga3": -0.56, "Ga6": 0.56}, "gap_eV": {"r²SCAN+rVV10": 1.51, "HSE06-D3(BJ)": 1.98}, "band_edges_from_the_vacuum_eV": {"r²SCAN+rVV10": {"highest_filled": -5.71, "lowest_empty": -4.2}, "HSE06-D3(BJ)": {"highest_filled": -5.88, "lowest_empty": -3.9}}, "dipole_e_Å": 0.26}, {"state": "the leaving gas", "is": "a molecule of H₂", "lengths_Å": {"H125–H126": 0.74}, "stiff_vibrations_per_cm": [4382], "bonded_neighbours_Å": {"H125": "H126 0.74", "H126": "H125 0.74"}, "bader_charges_e": {"H125": 0.0, "H126": 0.0}, "homo_lumo_gap_eV": {"r²SCAN+rVV10": 10.86, "HSE06-D3(BJ)": 11.46}}]}, "structures": {"about": "Positions in Å of the reacting groups and the atoms that hold them, with the vacuum along +z. The slab is periodic in its plane, so two bonded atoms may be printed a cell apart. The minima and saddles are r²SCAN+rVV10's.", "the path's start": "Ga3 0.92 1.61 16.42; Ga6 3.59 3.14 16.41; N13 1.84 0.00 15.69; N15 -0.92 1.52 15.67; N16 4.57 1.56 15.67; N17 1.79 3.18 15.59; N20 4.53 4.69 15.61; H125 3.60 3.15 17.95; H126 0.93 1.60 17.96", "the saddle": "Ga3 0.88 1.60 16.41; Ga6 3.62 3.18 16.41; N13 1.84 0.00 15.69; N15 -0.95 1.51 15.64; N16 4.57 1.56 15.68; N17 1.80 3.17 15.60; N20 4.56 4.73 15.58; H125 2.98 1.84 18.39; H126 2.29 1.48 18.36", "the path's end": "Ga3 0.98 1.63 16.42; Ga6 3.55 3.11 16.41; N13 1.86 -0.01 15.68; N15 -0.90 1.52 15.69; N16 4.57 1.54 15.67; N17 1.77 3.22 15.54; N20 4.53 4.68 15.63; H125 4.05 -0.33 18.06; H126 3.43 0.13 18.09"}, "run_times": ["relaxations with the learned potential PET-MAD and D3(BJ) (126 atoms): 52 s on 8 vCPUs (AMD EPYC).", "search for the step's paths with the learned potential PET-MAD and D3(BJ) (126 atoms): 1,185 s on 16 vCPUs (AMD EPYC).", "r²SCAN+rVV10 relaxation in VASP, with the learned potential PET-MAD choosing the steps, 4 runs (124 to 126 atoms): 1,065 to 4,441 s each on 32 vCPUs (AMD EPYC, Intel Xeon).", "r²SCAN+rVV10 single point in VASP, after a rough start in RPBE, 8 runs (124 to 126 atoms): 690 to 8,599 s each on 32 vCPUs (AMD EPYC, Intel Xeon).", "r²SCAN+rVV10 search for saddles and their ends in VASP, with the learned potential PET-MAD choosing the steps (126 atoms): 33,339 s on 32 vCPUs (Intel Xeon).", "r²SCAN+rVV10 relaxation of a molecule in VASP, with the learned potential PET-MAD choosing the steps (2 atoms): 49 s on 8 vCPUs (AMD EPYC).", "r²SCAN+rVV10 single point of a molecule in VASP, after a rough start in RPBE (2 atoms): 74 s on 8 vCPUs (AMD EPYC).", "rev-vdW-DF2 single point of a molecule in VASP, after a rough start in RPBE (2 atoms): 35 s on 8 vCPUs (AMD EPYC).", "RPBE single point of a molecule in VASP, after a rough start in RPBE (2 atoms): 17 s on 8 vCPUs (AMD EPYC).", "HSE06-D3(BJ) single point of a molecule in VASP, after a rough start in RPBE (2 atoms): 25 s on 8 vCPUs (AMD EPYC).", "rev-vdW-DF2 single point in VASP, after a rough start in RPBE, 4 runs (124 to 126 atoms): 494 to 1,084 s each on 32 vCPUs (Intel Xeon).", "RPBE single point in VASP, after a rough start in RPBE, 4 runs (124 to 126 atoms): 259 to 712 s each on 32 vCPUs (AMD EPYC, Intel Xeon).", "HSE06-D3(BJ) single point in VASP, after a rough start in RPBE, 4 runs (124 to 126 atoms): 7,157 to 11,192 s each on 32 vCPUs (AMD EPYC, Intel Xeon).", "r²SCAN+rVV10 force constants by finite differences in VASP, 4 runs (124 to 126 atoms): 13,732 to 19,722 s each on 32 vCPUs (AMD EPYC, Intel Xeon).", "r²SCAN+rVV10 force constants by finite differences in VASP (2 atoms): 245 s on 8 vCPUs (AMD EPYC)."]}